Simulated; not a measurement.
{"material": "amorphous SiO₂/largely crystalline HfO₂ with an oxide layer of 50% V and 50% Y, at 3.6×10¹⁴ cations/cm²", "family": "thinner and thicker dipole layers between amorphous silica and largely crystalline hafnia", "design": {"dopant": "V", "codopant": "Y", "share": 50, "cations": 4}, "added_cations_1e14_per_cm2": {"V": 1.81, "Y": 1.81}, "method": "Learned potentials made this structure. NEP89 quenched the two films, and PET-MAD relaxed them, and then, with every mass set to 25 u, melted the middle of the stack at 5000 K, held it at 3200 K for 4.5 ps, cooled it to 1400 K in 9 ps and then to 100 K, and relaxed it. r²SCAN at 500 eV (PAW, Γ point, dipole correction) then relaxed it for up to 12 steps, towards 0.12 eV/Å. Atoms tagged 0 stayed where the potentials put them, and those tagged 2 moved as one body. The undoped stacks' and crystalline oxides' values were calculated beforehand in the DFT code, with the same PAW files. A threshold shift is the vacuum step of a blank, which is the same stack with a layer of HfO₂, less this stack's. The blank's layer has as many cations as this one. What HSE06 adds to the blank is taken from a blank with eight. No cell was tested for whether bonds still join the silica to the hafnia.", "check_against_measurements": "At this dose the method failed its check. With La, Al and Y, mean shifts from the blank were 0.165 V off, where predicting no shift gives 0.166, though the three came out in the measured order. From the stack with no layer, which wasn't the check's zero, they were 0.05 V off. The measured values were interpolated or scaled from other doses, and the other elements and quantities are unchecked at this one. No measured shift was compared for V. Measured with Y alone, in other stacks: −0.14 V for 0.1 nm of its oxide, and −0.22 V for 0.7 nm (Zheng et al., IEEE Transactions on Electron Devices, 2022).", "limits": "There is no silicon channel, gate metal or fixed charge, and the layer was put at the interface by hand. The potentials have no explicit long-range electrostatics. PET-MAD's energies favour large dipoles more than r²SCAN's do, so it probably exaggerates differences between layers. The slab's free faces can set its gap. The melt's height is fixed by an assumed volume for each oxide, which the added thickness mostly repeats.", "note": "This is one small glass. Its step scatters from glass to glass by 0.6 to 1.2 V, depending on the layer, so only the mean of many is a prediction. A state's shares are as the DFT code divides it among the atoms, and another division would give other shares.", "zero_of_the_shifts": "The blank only adds HfO₂ to HfO₂, which should shift nothing, yet its vacuum step lies 0.21 ± 0.05 V from that of the stack with no layer, for an unknown cause. So the zero of these shifts is unsure by about that much, and those from the blank were mostly more negative than the measured ones. This layer's mean shift is negative from the blank and positive from the stack with no layer, so the calculation doesn't show which way it moves a threshold.", "threshold_shift_of_all_cells_V": {"mean": -0.202, "standard_error": 0.075, "cells": 128, "mean_from_the_stack_with_no_layer": 0.011}, "r2SCAN": {"vacuum_step_hafnia_less_silica_eV": -2.124, "slab_gap_eV": 2.497, "highest_filled_state_shares": {"O": 0.95, "Si": 0.03, "Hf": 0.0, "V": 0.0, "Y": 0.01}, "lowest_empty_state_shares": {"O": 0.27, "Si": 0.0, "Hf": 0.05, "V": 0.68, "Y": 0.0}, "threshold_shift_V": 0.306, "largest_force_left_eV_per_angstrom": 0.082, "dopants": {"V": {"effective_coordination_number": 3.71, "oxygen_bond_angstrom": 1.702, "share_of_its_oxygens_on_Si": 0.12, "share_of_its_oxygens_on_Hf": 0.62}, "Y": {"effective_coordination_number": 5.36, "oxygen_bond_angstrom": 2.273, "share_of_its_oxygens_on_Si": 0.25, "share_of_its_oxygens_on_Hf": 0.75}}, "Si_O_Si_bridges": 45, "oxygens_on_one_Si": 6, "O_O_bonds": 0}, "structure_from_the_learned_potentials": {"cell_angstrom": [10.5, 10.5, 28.0], "elements": "O O O Si O O Si Si O O O O O O Si O O Si Si O O O Si O O Si Si Si Si O O O Si Si O O O O O O O O O Si O Si O O O O O O Si Si Si O Si O Si O Si O O Si O Si Si O O O O O O O Hf Hf O O O Hf O O O Hf O Hf Hf O O O O Hf O Hf O O Hf O Hf O Hf O O Hf O Hf O O O O O O Hf O O O O Hf Hf Hf O O O O O Hf O Hf O O O Hf Hf Hf O O Hf O Hf O O O O O O V O Y O V O O O O O Y", "tags": "010101000100110001111001111100000010100001110011001100111000000011110011212111122111122221111111211112222122122221112211222111121211211221221121111111111111", "positions_angstrom": [[1.491, 1.993, 8.71], [2.347, 3.736, 10.313], [9.067, 2.102, 5.205], [4.106, 8.789, 11.984], [9.126, 8.83, 7.362], [9.268, 5.278, 14.051], [10.117, 4.784, 8.086], [3.852, 3.66, 6.374], [1.049, 8.034, 7.429], [4.542, 8.493, 10.411], [8.272, 7.332, 5.362], [5.706, 0.946, 7.932], [7.45, 2.202, 9.562], [0.247, 10.146, 9.004], [5.2, 6.271, 6.988], [8.322, 10.027, 5.167], [3.523, 3.583, 7.934], [0.636, 1.062, 9.701], [2.494, 3.712, 11.925], [1.205, 3.163, 12.783], [7.507, 9.233, 12.468], [2.605, 4.09, 5.461], [10.39, 8.672, 8.365], [1.592, 0.829, 11.013], [10.029, 7.73, 9.599], [8.566, 2.287, 10.756], [6.618, 9.01, 13.824], [9.907, 6.428, 10.533], [1.323, 4.971, 5.836], [8.034, 4.657, 5.558], [4.728, 7.453, 5.982], [4.507, 6.543, 8.436], [7.152, 0.854, 8.683], [3.943, 8.838, 6.278], [2.514, 7.042, 9.895], [4.949, 4.838, 6.284], [10.063, 5.032, 9.665], [9.481, 3.463, 7.382], [6.614, 1.457, 5.486], [8.233, 0.871, 7.464], [0.058, 4.29, 5.096], [7.156, 10.201, 9.864], [3.511, 2.421, 12.24], [3.762, 7.802, 9.134], [1.112, 4.947, 7.464], [1.286, 8.006, 5.816], [6.082, 0.963, 12.091], [3.79, 1.604, 9.816], [4.82, 10.1, 5.851], [6.773, 6.34, 7.249], [9.994, 2.14, 10.038], [8.607, 0.945, 11.682], [9.26, 3.594, 5.765], [5.319, 1.043, 6.341], [2.84, 2.754, 9.118], [5.983, 9.009, 16.886], [3.192, 1.115, 11.25], [9.29, 6.03, 7.447], [9.034, 8.709, 5.738], [0.013, 8.662, 5.088], [8.076, 6.075, 6.365], [2.578, 8.879, 5.428], [1.52, 6.485, 5.339], [8.101, 0.973, 5.841], [5.166, 8.621, 13.182], [2.227, 6.629, 11.471], [7.265, 0.042, 11.511], [2.831, 7.857, 12.322], [3.565, 8.89, 7.857], [4.25, 2.17, 5.945], [3.681, 10.34, 12.051], [6.621, 10.424, 14.727], [6.955, 5.401, 22.205], [7.577, 4.157, 19.109], [4.243, 5.638, 22.305], [4.785, 9.037, 18.589], [8.738, 10.396, 17.508], [0.614, 10.298, 18.874], [5.666, 1.934, 16.341], [4.36, 1.736, 22.345], [8.267, 0.287, 22.347], [8.107, 2.255, 17.07], [5.629, 5.286, 16.279], [9.596, 8.859, 18.547], [7.092, 7.785, 14.798], [7.025, 7.329, 21.519], [1.461, 3.594, 20.736], [5.322, 7.351, 22.738], [0.041, 3.519, 22.324], [8.016, 5.122, 16.808], [1.859, 3.434, 15.334], [1.42, 3.909, 17.265], [0.385, 8.864, 16.718], [1.576, 10.413, 16.797], [8.426, 1.327, 19.961], [7.32, 3.44, 14.535], [9.618, 9.109, 22.14], [6.005, 5.581, 13.199], [6.515, 3.596, 17.272], [3.113, 9.306, 17.384], [9.676, 1.624, 18.355], [8.084, 8.087, 22.912], [8.37, 6.211, 20.374], [9.234, 5.138, 21.899], [5.75, 1.985, 20.912], [6.852, 0.379, 16.798], [2.774, 2.145, 21.263], [4.954, 5.425, 20.49], [6.085, 0.137, 18.774], [2.389, 5.051, 21.742], [3.038, 0.028, 22.504], [8.542, 9.042, 20.43], [6.445, 3.907, 20.757], [5.258, 7.054, 18.235], [3.455, 9.665, 20.137], [2.409, 3.932, 19.017], [10.317, 6.798, 22.385], [4.233, 8.965, 21.974], [7.87, 5.175, 12.685], [6.715, 7.097, 16.645], [4.691, 3.686, 22.819], [5.551, 0.046, 22.465], [8.078, 3.325, 21.803], [1.051, 1.783, 17.343], [10.046, 2.314, 14.859], [9.224, 5.53, 18.554], [0.225, 5.538, 16.932], [9.445, 1.83, 21.682], [8.522, 6.423, 11.33], [0.266, 0.381, 22.292], [3.765, 6.424, 14.652], [8.956, 3.974, 15.405], [6.887, 0.145, 20.839], [4.04, 5.384, 18.584], [2.869, 5.358, 16.985], [2.936, 7.379, 22.2], [1.747, 0.249, 20.771], [2.713, 6.777, 19.35], [1.353, 6.856, 20.993], [5.858, 8.8, 20.572], [0.407, 1.9, 20.185], [0.073, 5.093, 20.308], [0.895, 8.825, 21.108], [5.158, 3.696, 18.678], [10.049, 3.61, 18.182], [1.152, 2.296, 14.356], [1.777, 0.74, 14.879], [1.696, 7.17, 17.359], [2.874, 5.269, 12.161], [4.885, 5.285, 14.543], [0.635, 6.444, 11.595], [8.29, 7.422, 17.847], [4.328, 3.708, 14.371], [8.252, 3.573, 11.65], [0.154, 7.221, 19.02], [5.708, 1.99, 13.946]]}, "structure_after_r2SCAN": {"cell_angstrom": [10.5, 10.5, 28.0], "elements": "O O O Si O O Si Si O O O O O O Si O O Si Si O O O Si O O Si Si Si Si O O O Si Si O O O O O O O O O Si O Si O O O O O O Si Si Si O Si O Si O Si O O Si O Si Si O O O O O O O Hf Hf O O O Hf O O O Hf O Hf Hf O O O O Hf O Hf O O Hf O Hf O Hf O O Hf O Hf O O O O O O Hf O O O O Hf Hf Hf O O O O O Hf O Hf O O O Hf Hf Hf O O Hf O Hf O O O O O O V O Y O V O O O O O Y", "tags": "010101000100110001111001111100000010100001110011001100111000000011110011212111122111122221111111211112222122122221112211222111121211211221221121111111111111", "positions_angstrom": [[1.491, 1.993, 8.71], [2.361, 3.784, 10.251], [9.067, 2.102, 5.205], [4.015, 8.817, 11.94], [9.126, 8.83, 7.362], [9.098, 5.359, 13.926], [10.117, 4.784, 8.086], [3.852, 3.66, 6.374], [1.049, 8.034, 7.429], [4.492, 8.501, 10.395], [8.272, 7.332, 5.362], [5.706, 0.946, 7.932], [7.412, 2.217, 9.542], [0.239, 10.152, 8.99], [5.2, 6.271, 6.988], [8.322, 10.027, 5.167], [3.523, 3.583, 7.934], [0.596, 1.074, 9.675], [2.426, 3.76, 11.856], [1.06, 3.223, 12.583], [7.435, 9.274, 12.397], [2.605, 4.09, 5.461], [10.39, 8.672, 8.365], [1.535, 0.834, 10.997], [10.019, 7.738, 9.596], [8.526, 2.327, 10.728], [6.517, 9.078, 13.721], [9.851, 6.432, 10.513], [1.323, 4.971, 5.836], [8.034, 4.657, 5.558], [4.728, 7.453, 5.982], [4.507, 6.543, 8.436], [7.152, 0.854, 8.683], [3.943, 8.838, 6.278], [2.468, 7.052, 9.855], [4.949, 4.838, 6.284], [10.054, 5.033, 9.666], [9.481, 3.463, 7.382], [6.614, 1.457, 5.486], [8.233, 0.871, 7.464], [0.058, 4.29, 5.096], [7.179, 10.197, 9.836], [3.413, 2.448, 12.215], [3.736, 7.795, 9.113], [1.112, 4.947, 7.464], [1.286, 8.006, 5.816], [6.002, 1.001, 11.973], [3.766, 1.608, 9.818], [4.82, 10.1, 5.851], [6.773, 6.34, 7.249], [9.957, 2.154, 10.015], [8.545, 1.004, 11.678], [9.26, 3.594, 5.765], [5.319, 1.043, 6.341], [2.836, 2.756, 9.098], [5.729, 9.103, 16.667], [3.123, 1.129, 11.229], [9.29, 6.03, 7.447], [9.034, 8.709, 5.738], [0.013, 8.662, 5.088], [8.076, 6.075, 6.365], [2.578, 8.879, 5.428], [1.52, 6.485, 5.339], [8.101, 0.973, 5.841], [5.071, 8.639, 13.131], [2.148, 6.669, 11.426], [7.221, 0.09, 11.458], [2.708, 7.927, 12.264], [3.565, 8.89, 7.857], [4.25, 2.17, 5.945], [3.625, 10.374, 12.043], [6.479, 10.509, 14.573], [6.675, 5.52, 21.946], [7.316, 4.256, 18.868], [3.963, 5.758, 22.046], [4.505, 9.139, 18.334], [8.49, 10.505, 17.277], [0.351, 10.418, 18.627], [5.42, 2.033, 16.098], [4.079, 1.855, 22.085], [7.987, 0.406, 22.088], [7.839, 2.357, 16.838], [5.363, 5.404, 16.084], [9.356, 8.963, 18.303], [7.011, 7.863, 14.681], [6.744, 7.448, 21.259], [1.181, 3.714, 20.476], [5.041, 7.47, 22.479], [-0.24, 3.638, 22.065], [7.74, 5.25, 16.599], [1.664, 3.477, 15.112], [1.175, 4.001, 17.011], [0.108, 8.961, 16.49], [1.303, 10.5, 16.55], [8.15, 1.443, 19.707], [7.106, 3.592, 14.364], [9.337, 9.228, 21.881], [5.814, 5.728, 13.048], [6.248, 3.706, 17.026], [2.847, 9.414, 17.128], [9.417, 1.731, 18.108], [7.803, 8.206, 22.652], [8.09, 6.331, 20.115], [8.953, 5.257, 21.639], [5.47, 2.104, 20.652], [6.609, 0.484, 16.597], [2.493, 2.264, 21.004], [4.673, 5.545, 20.231], [5.789, 0.258, 18.533], [2.109, 5.17, 21.483], [2.758, 0.147, 22.245], [8.262, 9.161, 20.17], [6.165, 4.026, 20.497], [4.999, 7.166, 18.025], [3.172, 9.789, 19.882], [2.141, 4.046, 18.766], [10.036, 6.917, 22.125], [3.952, 9.084, 21.715], [7.692, 5.224, 12.584], [6.48, 7.19, 16.465], [4.41, 3.805, 22.56], [5.271, 0.165, 22.205], [7.798, 3.445, 21.544], [0.8, 1.882, 17.104], [9.798, 2.405, 14.607], [8.962, 5.643, 18.314], [-0.036, 5.627, 16.664], [9.164, 1.95, 21.422], [8.435, 6.436, 11.249], [-0.015, 0.5, 22.033], [3.53, 6.549, 14.486], [8.76, 4.067, 15.276], [6.607, 0.265, 20.58], [3.775, 5.5, 18.321], [2.611, 5.45, 16.721], [2.656, 7.498, 21.941], [1.466, 0.368, 20.512], [2.44, 6.887, 19.074], [1.072, 6.975, 20.734], [5.577, 8.919, 20.312], [0.123, 2.032, 19.922], [-0.219, 5.189, 20.038], [0.614, 8.944, 20.848], [4.884, 3.801, 18.427], [9.769, 3.711, 17.864], [0.913, 2.356, 14.139], [1.53, 0.803, 14.638], [1.422, 7.256, 17.052], [2.815, 5.314, 12.106], [4.652, 5.411, 14.345], [0.564, 6.468, 11.592], [8.05, 7.53, 17.641], [4.12, 3.826, 14.199], [8.168, 3.622, 11.589], [-0.096, 7.32, 18.765], [5.507, 2.096, 13.76]]}, "run_times": ["melt and quench of 2 cells with the learned potential PET-MAD, 64 runs (156 atoms): 1,928 to 7,287 s each on 4 vCPUs (AMD EPYC, Intel Xeon).", "r²SCAN relaxation, 128 runs (156 atoms): 80 to 894 s each on 16 vCPUs (AMD EPYC, Intel Xeon).", "HSE06 single point, 4 runs (156 atoms): 507 to 569 s each on 16 vCPUs (AMD EPYC)."]}